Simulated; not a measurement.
{"formula": "KTlWF6", "space_group": "P-31c", "property": "relaxed structure and formation energy", "method": {"name": "r²SCAN+U (U = 3 eV on W)", "program": "dft", "known_error": "On oxides and halides with a U in our tests, it missed measured formation enthalpies by 0.03 eV per atom and volumes by 1% on average. Its competing phases and elements may have used any of our builds. Put on one zero, their energies agreed within 0.13 meV per atom in nine of ten, but about one magnetic run in fifty ended in another state."}, "notes": ["A learned potential took the relaxation's first steps, and DFT finished it. No distortion of lower symmetry was looked for, except any that an order of spins or orbitals brings, so the crystal may be unstable against one.", "The values with spin–orbit coupling rest on a further run, with no atom moved and the spins started along c. All the others leave it out.", "The hull is built from a list of measured and predicted phases of these elements, in the same method. Most of those were relaxed by a learned potential and then loosely by DFT, which in a few left the potential's cell as it was.", "The energies of the metals with a U, and of O₂, F₂ and Cl₂, each have a shift that is fitted to measured formation enthalpies.", "In our tests on fluorides of Cr and Co, the method favoured the metal's higher valence by about 0.2 eV per metal atom, which bears on the energy above the hull.", "The formation energy is relative to bcc K, hcp Tl, W's fitted energy and F₂'s fitted energy.", "Our list of phases has no other structure of this formula, so none was compared.", "The formation energy isn't corrected for spin–orbit coupling.", "The gap in r²SCAN+U may be too narrow, but a U on Mo or W can also open a gap in a crystal that is really a metal.", "The magnetic orders were compared without spin–orbit coupling, which is strong on W, and can change which is lowest.", "r²SCAN+U can choose the wrong magnetic order, or give one to a crystal that really has none."], "caution": "Some of these results are doubtful; see the notes after them.", "structure": {"cell": {"a": 6.399, "c": 9.923}, "sites": [["K", "2c", "1/3", "2/3", 0.25], ["Tl", "2b", 0, 0, 0], ["W", "2d", "2/3", "1/3", 0.25], ["F", "12i", 0.0776, 0.4141, 0.6358]], "relaxed_in": "r²SCAN+U (U = 3 eV on W)", "before_relaxation": {"source": "a calculated one from the Alexandria database", "space_group": "P-31c", "cell": {"a": 6.523, "c": 10.037}, "sites": [["K", "2c", "1/3", "2/3", 0.25], ["Tl", "2b", 0, 0, 0], ["W", "2d", "2/3", "1/3", 0.25], ["F", "12i", 0.0764, 0.4126, 0.6355]]}}, "values": {"formation_energy_eV_per_atom": -2.662, "energy_above_hull_meV_per_atom": 34, "band_gap_eV": 2.17, "gap_is_direct": false, "least_direct_gap_eV": 2.26, "density_g_per_cm3": 5.11, "volume_Å3_per_atom": 19.55, "magnetic_order": "ferromagnetic", "kind_of_order_is_decided_in_this_method": false, "net_moment_μB_per_formula_unit": 2.0, "band_gap_with_spin_orbit_eV": 2.14, "dimensions_of_bonding": 3, "is_polar": false, "nearest_neighbours_Å": {"W–F": 1.98, "K–F": 2.67, "Tl–F": 2.79}, "neighbours": {"K": "6 F at 2.67 Å", "Tl": "6 F at 2.79 Å [TlF₆ octahedron, angles 81 to 99°]", "W": "6 F at 1.98 Å [WF₆ octahedron]", "F": "1 W at 1.98 Å, 1 K at 2.67 Å and 1 Tl at 2.79 Å"}, "shortest_distances_of_other_pairs_Å": {"K–W": 3.69}, "lowest_mixture_of_other_formulas": [{"formula": "K2WF7", "space_group": "P2_1/c", "share_of_atoms": 0.556, "formation_energy_eV_per_atom": -3.019, "structure_is_by_analogy": true}, {"formula": "Tl3WF7", "space_group": "R3m", "share_of_atoms": 0.306, "formation_energy_eV_per_atom": -2.34, "structure_is_from": "Alexandria"}, {"formula": "Tl2WF6", "space_group": "P2_1/c", "share_of_atoms": 0.125, "formation_energy_eV_per_atom": -2.427, "structure_is_from": "Alexandria"}, {"formula": "W", "share_of_atoms": 0.014}], "energy_above_that_mixture_meV_per_atom": 34}, "notes_on_the_results": {"notes": ["The lowest orders that were compared lie within 1 meV per magnetic atom of each other, so in this method the crystal would order only below about 10 K, if at all, unless other pairs of spins couple more strongly.", "Through its 6 F, Tl shares corners with 6 W. Through its 6 F, W shares corners with 6 Tl. That count leaves out K.", "The lowest calculated mixture of competing phases rests on the fitted energy of W, with which that metal's compounds are usually off by 0.1 eV for each of its atoms, and seldom by over 0.3. Alloys and other metal-rich compounds of W are left out in r²SCAN+U, and one of them might lower the mixture.", "The magnetic order is undecided, since the lowest states are too close to rank with confidence.", "The gap depends on the order: in r²SCAN+U and on the same k-points, another state, with opposed spins and no net moment, has a gap that is 0.14 eV wider.", "Occupations of the d shells' natural orbitals, out of 1 for each spin, with U = 3 eV on W: W, majority 0.98 × 2, 0.27 × 2, 0.19 and minority 0.26 × 2, 0.16, 0.14 × 2.", "The electrons with a U may settle in several states, and this is the lowest that a search found in this cell.", "The band gap is indirect, from a point near k = (0.67, −0.33, 0.25) to Γ. Both edges of the gap belong to the majority spin. The least direct gap within one spin lies at a point near k = (0.63, −0.31, 0.22). Here k is in the reciprocal axes of the conventional cell."]}, "run_times": {"relaxation_and_ground_state": ["The learned potential PET-MAD, first guess at the structure, which DFT may not use (18 atoms): 13 s on 4 vCPUs (Intel Xeon).", "r²SCAN+U single point, 7 runs (spin-polarised): from 10 s (18 atoms, 18 k-points, light settings) to 22 s (36 atoms, 9 k-points, light settings) on 4 vCPUs (Intel Xeon), summing to 2.1 min.", "r²SCAN+U single point, 3 runs (36 atoms, 16 k-points, spin-polarised, light settings): 10 to 14 s each on 16 vCPUs (Intel Xeon), summing to 38 s.", "r²SCAN+U search for the lowest filling of the orbitals, 2 runs (18 atoms, 12 k-points, spin-polarised, light settings): 22 s to 3.8 min each on 4 vCPUs (Intel Xeon).", "r²SCAN+U relaxation, 3 runs (18 atoms, spin-polarised): from 16 s (144 k-points, 2 steps) to 20 s (24 k-points, 9 steps) on 16 vCPUs, summing to 55 s.", "r²SCAN+U single point (18 atoms, 18 k-points, light settings): 9 s on 4 vCPUs (Intel Xeon).", "r²SCAN+U single point with band energies, 3 runs (18 atoms, 144 k-points, spin-polarised): from 24 s (bands at 12 k-points) to 28 s (bands at 27 k-points) on 16 vCPUs (Intel Xeon), summing to 77 s.", "r²SCAN+U single point with band energies (18 atoms, 18 k-points, bands at 12 k-points, spin-polarised): 29 s on 4 vCPUs (Intel Xeon).", "r²SCAN+U+SOC single point with band energies (18 atoms, 18 k-points, bands at 12 k-points): 39 s on 16 vCPUs (Intel Xeon).", "Together these used 84 vCPU-minutes."]}}